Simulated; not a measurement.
{"formula": "ZrTaC2", "space_group": "R-3m", "property": "phonon spectrum", "method": {"name": "harmonic phonons by finite displacements in r²SCAN", "program": "The DFT code for the forces and phonopy 4.13 for the interpolation, with our own scripts for the force constants and sums", "known_error": "In our tests on crystals that r²SCAN makes metals without moments, the entropy at 298 K was typically 2% from the measured one and at worst 13% too low (13 crystals), the highest optical frequency at Γ, without any longitudinal shift, typically 4% and at worst 14% (14), and the zone's boundary wasn't tested."}, "notes": ["The force constants are from frozen waves at 8 distinct wavevectors, on a superlattice that is at least 12 Å across.", "The electrons are smeared by 0.15 eV, which weakens any anomaly that comes from the Fermi surface.", "The sums over the modes are given whether or not the crystal survives to each temperature, and leave out anharmonicity, thermal expansion and the electrons' part.", "The k-points can move a metal's low modes far: in our tests a denser mesh raised one by half in one metal, and made a large imaginary one real in another.", "An instability that the Fermi surface causes between the calculated wavevectors could be missed, as could a weak one to a uniform strain.", "The Debye temperature is that of a Debye spectrum with the same mean frequency, and can lie far from the usual one, which rests on the sound waves.", "The dispersion's lines are in the reciprocal axes of the conventional cell, and run from Γ up to the wave that doubles the primitive cell. A point with * is interpolated, which is least sure for the lowest branches, and can make a real mode imaginary.", "Wavevectors q are in the reciprocal axes of the conventional cell.", "The values leave out spin–orbit coupling."], "structure": {"cell": {"a": 3.23, "c": 15.917}, "sites": [["Zr", "3a", 0, 0, 0], ["Ta", "3b", 0, 0, 0.5], ["C", "6c", 0, 0, 0.2452]], "relaxed_in": "r²SCAN", "starting_structure": "a calculated one from the Materials Project"}, "values": {"has_imaginary_modes": false, "highest_frequency_cm-1": 697, "optical_frequencies_at_gamma_cm-1": [143, 143, 275, 520, 520, 532, 584, 584, 697], "frequencies_at_zone_boundary_cm-1": {"q = (0, 0, 3/2)": [88, 88, 139, 139, 156, 209, 508, 508, 554, 565, 565, 623], "q = (0, 1/2, 1)": [120, 130, 176, 212, 227, 301, 549, 552, 572, 581, 583, 693], "q = (1/2, 0, 1/2)": [128, 141, 186, 198, 212, 285, 550, 560, 567, 567, 602, 636]}, "dispersion_cm-1": {"(ζ, 0, 0)": {"ζ = 0": [0, 0, 0, 143, 143, 275, 520, 520, 532, 584, 584, 697], "ζ = 3/8*": [119, 121, 172, 203, 216, 268, 542, 549, 570, 585, 591, 629], "ζ = 3/4": [103, 125, 134, 158, 201, 233, 515, 520, 538, 566, 577, 624], "ζ = 9/8*": [74, 85, 123, 162, 162, 230, 507, 530, 536, 564, 576, 630], "ζ = 3/2": [120, 130, 176, 212, 227, 301, 549, 552, 572, 581, 583, 693]}, "(ζ, ζ, 0)": {"ζ = 0": [0, 0, 0, 143, 143, 275, 520, 520, 532, 584, 584, 697], "ζ = 1/6*": [92, 110, 150, 179, 230, 236, 528, 534, 574, 580, 587, 619], "ζ = 1/4": [108, 146, 167, 207, 223, 266, 534, 558, 567, 585, 605, 634], "ζ = 1/3*": [141, 145, 153, 218, 254, 259, 554, 574, 575, 586, 602, 634], "ζ = 1/2": [120, 130, 176, 212, 227, 301, 549, 552, 572, 581, 583, 693]}, "(0, 0, ζ)": {"ζ = 0": [0, 0, 0, 143, 143, 275, 520, 520, 532, 584, 584, 697], "ζ = 3/8*": [32, 32, 48, 143, 143, 268, 519, 519, 533, 582, 582, 689], "ζ = 3/4*": [60, 60, 94, 141, 141, 250, 514, 514, 537, 575, 575, 666], "ζ = 9/8*": [81, 81, 134, 140, 140, 226, 510, 510, 547, 568, 568, 638], "ζ = 3/2": [88, 88, 139, 139, 156, 209, 508, 508, 554, 565, 565, 623]}}, "density_of_states": {"bin_width_cm-1": 40, "percent_of_modes": [0, 1, 7, 14, 8, 13, 5, 1, 0, 0, 0, 0, 2, 16, 22, 7, 3, 0]}, "mean_frequency_cm-1": 375, "mean_frequency_by_element_cm-1": {"Zr": 217, "Ta": 141, "C": 570}, "debye_temperature_of_the_mean_frequency_K": 719, "widest_gap_cm-1": 205, "branch_groups": [{"branches": 6, "range_cm-1": [0, 301], "kinetic_energy_percent": {"Ta": 50, "Zr": 49}}, {"branches": 6, "range_cm-1": [506, 697], "kinetic_energy_percent": {"C": 99}}], "zero_point_energy_meV_per_atom": 69.7, "vibrational_free_energy_meV_per_atom": {"50 K": 70, "100 K": 68, "200 K": 59, "298 K": 43, "600 K": -40, "1000 K": -207}, "vibrational_entropy_J_per_K_mol_atoms": {"50 K": 1.1, "100 K": 4.7, "200 K": 12.2, "298 K": 18.8, "600 K": 33.6, "1000 K": 45.6}, "isochoric_heat_capacity_J_per_K_mol_atoms": {"50 K": 2.8, "100 K": 7.8, "200 K": 14.4, "298 K": 18.5, "600 K": 22.9, "1000 K": 24.2}, "isochoric_specific_heat_at_298_K_J_per_g_K": 0.25, "mean_on_site_force_constant_N_per_m": {"Zr": 273, "Ta": 237, "C": 232}, "rms_displacement_along_one_axis_at_298_K_Å": {"Zr": 0.051, "Ta": 0.053, "C": 0.059}, "rms_displacement_along_one_axis_at_0_K_Å": {"Zr": 0.031, "Ta": 0.027, "C": 0.05}, "rms_displacement_by_axis_at_298_K_Å": {"Zr": {"c": 0.053, "perpendicular to c": 0.05}, "Ta": {"c": 0.05, "perpendicular to c": 0.055}, "C": {"c": 0.059, "perpendicular to c": 0.059}}}, "ground_state": {"method": "r²SCAN", "program": "dft", "energy_above_hull_meV_per_atom": 0, "magnetic_order": "none"}, "notes_on_the_results": {"notes": ["The zone's boundary is listed only where a wave doubles the cell. The softest mode there has 98% of its kinetic energy on Ta, and moves the atoms mostly perpendicular to c. Ta moves furthest."]}, "run_times": {"this_property": ["r²SCAN single point (4 atoms, 3,136 k-points): 21 s on 4 vCPUs (Intel Xeon).", "r²SCAN single point, 33 runs: from 11 s (4 atoms, 3,136 k-points) to 2.3 min (16 atoms, 784 k-points) on 16 vCPUs, summing to 26 min.", "phonopy, phonon spectrum and thermal properties from given force constants (4 atoms): 2 s on 4 vCPUs (AMD EPYC).", "phonopy, phonon density of states from given force constants (4 atoms): 1 s on 4 vCPUs (AMD EPYC).", "phonopy, phonon dispersion from given force constants (4 atoms): 2 s on 4 vCPUs (AMD EPYC).", "Together these used 7.0 vCPU-hours."]}}